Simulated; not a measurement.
{"formula": "K4Ag3F10", "space_group": "I4/mmm", "property": "band gap", "method": {"name": "HSE06, without phonons or spin–orbit coupling", "program": "dft", "known_error": "In our tests HSE06 left no gap in two magnets that are measured to have one of about 1 eV or more."}, "notes": ["The calculation keeps the crystal's symmetry, so it could miss a gap that needs orbitals or charges to order, or atoms to pair.", "The remaining notes are on the crystal's structure and ground state.", "Without a U, r²SCAN can turn an insulating oxide or halide with moments into a metal.", "r²SCAN can give a metal moments that are too large, or that the real one lacks, and can choose the wrong order."], "caution": "Some of these results are doubtful; see the notes after them.", "structure": {"cell": {"a": 4.332, "c": 30.178}, "sites": [["K", "4e", 0, 0, 0.2984], ["K", "4e", 0, 0, 0.4305], ["Ag", "2a", 0, 0, 0], ["Ag", "4e", 0, 0, 0.1423], ["F", "4c", 0, 0.5, 0], ["F", "4e", 0, 0, 0.0711], ["F", "4e", 0, 0, 0.214], ["F", "8g", 0, 0.5, 0.1401]], "relaxed_in": "r²SCAN", "starting_structure": "a calculated one from the Alexandria database"}, "values": {"band_gap_eV": 0.0, "sizes_of_the_largest_moments_within_atomic_spheres_μB": {"Ag": 0.62, "F": 0.12}}, "ground_state": {"method": "r²SCAN", "program": "dft", "energy_above_hull_meV_per_atom": 13, "band_gap_eV": 0.0, "magnetic_order": "ferrimagnetic", "kind_of_order_is_decided_in_this_method": false}, "notes_on_the_results": {"notes": ["Neither spin has a gap at the Fermi level in HSE06.", "HSE06's run for the gap ends with other moments than the ground state's: the net moment per formula unit goes from 0.67 to 1.53 μB.", "The remaining notes are on the crystal's structure and ground state.", "The magnetic order is undecided, since the lowest states are too close to rank with confidence."]}, "run_times": {"this_property": ["HSE06 single point with band energies, 2 runs (17 atoms, 49 k-points, bands at 4 k-points, spin-polarised): 53 to 54 s each on 16 vCPUs (AMD EPYC).", "PBEsol+U single point, 2 runs (17 atoms, 25 k-points, spin-polarised): 8 to 10 s each on 4 vCPUs (Intel Xeon).", "PBEsol+U search for the lowest filling of the orbitals (17 atoms, 25 k-points, spin-polarised, light settings): 13 s on 4 vCPUs (Intel Xeon).", "Together these used 31 vCPU-minutes."]}}